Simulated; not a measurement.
{"formula": "Tl2InBr5", "space_group": "I4mm", "property": "band gap", "method": {"name": "HSE06, without phonons or spin–orbit coupling, but for the values that name the coupling", "program": "dft", "known_error": "In our tests on 150 semiconductors to which it gave 1 to 4 eV, HSE06 missed the measured gap by 0.3 eV on average, and was up to about 1 eV too narrow in ionic ones."}, "notes": ["HSE06's band edges were sought on its k-mesh, at points where the ground state's bands lie at or near their edges, and where its own levels pointed to a narrower gap. So a place that symmetry doesn't fix is usually taken from those bands, and is only rough.", "The change that spin–orbit coupling makes to the gap is from HSE06 made self-consistent with it.", "In our tests on five halides of Tl or Pb, HSE06's gap with the coupling was 0.4 to 1.0 eV narrower than the measured one.", "Coordinates of k are in the reciprocal axes of the conventional cell."], "caution": "The crystal's structure or ground state is in some doubt; see the notes after the results.", "values": {"band_gap_eV": 3.55, "gap_type": "indirect", "valence_top_at": "near k = (0.32, 0, 0)", "conduction_bottom_at": "Γ", "least_direct_gap_eV": 3.71, "least_direct_gap_at": "Γ", "band_gap_with_spin_orbit_eV": 3.47, "least_direct_gap_with_spin_orbit_eV": 3.55}, "structure": {"cell": {"a": 7.702, "c": 9.882}, "sites": [["Tl", "4b", 0, 0.5, 0], ["In", "2a", 0, 0, 0.2487], ["Br", "2a", 0, 0, 0.5022], ["Br", "8c", 0.2369, 0.2369, 0.198]], "relaxed_in": "r²SCAN+rVV10", "starting_structure": "a calculated one from the Alexandria database"}, "ground_state": {"method": "r²SCAN+rVV10", "program": "dft", "energy_above_hull_meV_per_atom": 76, "band_gap_eV": 2.9, "band_gap_with_spin_orbit_eV": 2.82, "magnetic_order": "none"}, "notes_on_the_results": {"notes": ["At their nearest, the two edges' k-points lie 0.26 Å⁻¹ apart.", "The remaining notes are on the crystal's structure and ground state.", "The crystal's relaxation moved far from the starting structure."]}, "run_times": {"this_property": ["HSE06 single point with band energies, 2 runs (8 atoms): 15 s (3×3×3 k-mesh, bands at 5 k-points) and 24 s (16 k-points, bands at 2 k-points) on 16 vCPUs (Intel Xeon).", "HSE06+SOC single point with band energies (8 atoms, 16 k-points, bands at 2 k-points): 92 s on 16 vCPUs (Intel Xeon).", "Together these used 35 vCPU-minutes."]}}